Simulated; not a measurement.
{"formula": "LaSnOSe2", "space_group": "P4/nmm", "property": "one free layer's structure and bands, and the energy to peel it off the crystal", "method": {"name": "r²SCAN+rVV10", "program": "dft", "known_error": "In our tests its exfoliation energies lay within the wide scatter of measurements for three crystals and 35% under the one measurement for a fourth, and of gapless layers only graphene has been compared, whose work function it put 0.3 eV too low."}, "notes": ["The layer's values leave out spin–orbit coupling.", "The layer was relaxed with about 14 Å of vacuum between its images, keeping its symmetry, and wasn't tested for distortions or unstable vibrations. Its cell is converged to about 0.3% by its stress, with any steps made between relaxations in fixed cells.", "The space group and the ground state are the bulk crystal's, as are the sizes of the errors in the later notes, though their warnings about the method hold for the layer too."], "caution": "Some of these results are doubtful; see the notes after them.", "values": {"exfoliation_energy_meV_per_Å2": 27.0, "exfoliation_energy_meV_per_atom": 44, "layer_band_gap_eV": 0.0, "layer_states_at_fermi_level_per_eV_per_atom": 0.12, "layer_work_function_eV": 5.43, "layer_magnetic_order": "none", "layer_thickness_between_outermost_nuclei_Å": 12.13, "layer_strain_when_freed_percent": -1.0, "layer_spacing_in_the_crystal_Å": 14.62, "shortest_contact_between_layers_Å": 3.38}, "structure": {"free_layer": {"layer_group_in_its_standard_setting": "p4/nmm", "cell": {"a": 3.98, "b": 3.98, "gamma": 90.0}, "columns": ["element", "x", "y", "height_Å"], "atoms": [["La", 0.5, 0.5, -1.271], ["La", 0.0, 0.0, 1.271], ["Sn", 0.0, 0.0, -5.402], ["Sn", 0.5, 0.5, 5.402], ["O", 0.0, 0.5, 0.0], ["O", 0.5, 0.0, 0.0], ["Se", 0.5, 0.5, -6.064], ["Se", 0.0, 0.0, -2.879], ["Se", 0.5, 0.5, 2.879], ["Se", 0.0, 0.0, 6.064]], "relaxed_in": "r²SCAN+rVV10"}, "bulk_crystal": {"origin_choice": 2, "cell": {"a": 4.018, "c": 14.625}, "sites": [["La", "2c", 0.25, 0.25, 0.0859], ["Sn", "2c", 0.25, 0.25, 0.6323], ["O", "2a", 0.75, 0.25, 0], ["Se", "2c", 0.25, 0.25, 0.4012], ["Se", "2c", 0.25, 0.25, 0.8058]], "relaxed_in": "r²SCAN+rVV10", "starting_structure": "a calculated one from the Alexandria database"}}, "ground_state": {"method": "r²SCAN+rVV10", "program": "dft", "energy_above_hull_meV_per_atom": 36, "magnetic_order": "none"}, "notes_on_the_results": {"notes": ["The shortest contact between the crystal's layers is Sn–Se, which may be partly a chemical bond, unlike those in the van der Waals crystals of our tests."]}, "run_times": {"this_property": ["r²SCAN+rVV10 single point, 9 runs (10 atoms): from 12 s (196 k-points, spin-polarised, cell with vacuum) to 30 s (980 k-points) on 16 vCPUs (AMD EPYC), summing to 3.1 min.", "r²SCAN+rVV10 single point, 2 runs (10 atoms, 196 k-points, cell with vacuum): 25 to 26 s each on 4 vCPUs (AMD EPYC).", "r²SCAN+rVV10 relaxation in a fixed cell, 3 runs (10 atoms, 196 k-points, cell with vacuum): from 15 s to 15 s (both of those: 6 steps) on 16 vCPUs (AMD EPYC), summing to 45 s.", "r²SCAN+rVV10 single point with band energies (10 atoms, 196 k-points, bands at 77 k-points, cell with vacuum): 13 s on 16 vCPUs (AMD EPYC).", "Together these used 69 vCPU-minutes."]}}